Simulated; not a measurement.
{"formula": "YPd5Al2", "space_group": "I4/mmm", "property": "Bader charges", "method": {"name": "r²SCAN, with Bader's analysis of the density", "program": "our DFT code", "known_error": "In our tests on over 100 crystals, our DFT code's and VASP's mean charges of an element differed by 0.01 e in the median, and by about 0.3 e at most, in perchlorates, where our DFT code's match a calculation with all the electrons."}, "notes": ["Sites are numbered by element in the order of the structure's list, and are given only where an element's atoms differ by 0.05 e or more.", "A Bader charge is not an oxidation state: in a salt it's usually smaller, and in an alloy it also counts how the atoms share the space.", "Our own script averages the atoms' charges, and gives any maximum of the density on a bond between two like atoms of a non-metal or metalloid to those atoms.", "Electrons between the atoms, as in an electride, count as an atom's unless the density has a maximum there."], "structure": {"cell": {"a": 4.111, "c": 14.867}, "sites": [["Y", "2a", 0, 0, 0], ["Pd", "2b", 0, 0, 0.5], ["Pd", "8g", 0, 0.5, 0.1448], ["Al", "4e", 0, 0, 0.2533]], "relaxed_in": "r²SCAN", "starting_structure": "a calculated one from the Materials Project"}, "values": {"mean_charges_e": {"Y": 1.75, "Pd": -1.13, "Al": 1.95}, "charges_of_unlike_sites_e": {"Pd1": -0.65, "Pd2": -1.25}, "mean_basin_volumes_Å3": {"Y": 13.6, "Pd": 20.1, "Al": 5.8}}, "ground_state": {"method": "r²SCAN", "program": "our DFT code", "energy_above_hull_meV_per_atom": 0, "magnetic_order": "none"}, "run_times": {"this_property": ["Our DFT code, r²SCAN single point with Bader charges (8 atoms, 800 k-points): 12 s on 4 vCPUs (AMD EPYC)."]}}